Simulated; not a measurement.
{"formula": "Mn2FeSbO6", "space_group": "P2_1/c", "property": "electric field gradients and quadrupole couplings", "method": {"name": "r²SCAN+U (U = 1.7 eV on Mn and 2.5 eV on Fe)", "program": "dft", "known_error": "In our tests on 74 crystals, none a known magnet or with a U, 83 quadrupole couplings lay typically 10% from the measured ones, but small ones can be far off, and in four salts with nearly degenerate d orbitals Fe's Mössbauer splittings were mostly 1.6 to 3 times too large."}, "notes": ["The gradients are for atoms at rest. Vzz is the tensor's principal value of largest size. A coupling is the size of eQVzz/h, for the isotope's tabulated quadrupole moment Q (Stone, IAEA, INDC(NDS)-0833, 2021). A site's number counts its element's sites in the structure's order.", "Spin–orbit coupling is left out, which can move the gradients at and beside Sb. In our tests it moved some heavy elements' by next to nothing, and Bi's in Bi₂Se₃ by over half.", "The remaining notes are on the crystal's structure and ground state.", "A real form can lie above another if it is made at high pressure or temperature. DFT can also misrank two forms, as r²SCAN puts rutile above anatase, and hcp Co above bcc.", "In our tests on oxides, the gap in r²SCAN with a U missed measured ones by 0.5 eV on average, and was about as often too wide as too narrow.", "r²SCAN+U can choose the wrong magnetic order, or give one to a crystal that really has none."], "caution": "The crystal's structure or ground state is in some doubt; see the notes after the results.", "structure": {"cell": {"a": 5.24, "b": 5.396, "c": 9.255, "beta": 124.11}, "sites": [["Mn", "4e", 0.2337, 0.0491, 0.7464], ["Fe", "2a", 0, 0, 0], ["Sb", "2d", 0.5, 0, 0.5], ["O", "4e", 0.128, 0.19, 0.4398], ["O", "4e", 0.2478, 0.6946, 0.4322], ["O", "4e", 0.3766, 0.0581, 0.2552]], "relaxed_in": "r²SCAN+U (U = 1.7 eV on Mn and 2.5 eV on Fe)", "starting_structure": "a calculated one from the Materials Project"}, "values": {"sites": {"Mn": {"Vzz_1e21_V_per_m2": -4.15, "asymmetry": 0.25, "isotope": "55Mn", "quadrupole_coupling_size_MHz": 33.1, "highest_NQR_line_MHz": 9.83}, "Fe": {"Vzz_1e21_V_per_m2": 3.6, "asymmetry": 0.35}, "Sb": {"Vzz_1e21_V_per_m2": 2.22, "asymmetry": 0.5, "isotope": "121Sb", "quadrupole_coupling_size_MHz": 29.2, "highest_NQR_line_MHz": 8.39}, "O1": {"Vzz_1e21_V_per_m2": 7.82, "asymmetry": 0.32, "isotope": "17O", "quadrupole_coupling_size_MHz": 4.84, "highest_NQR_line_MHz": 1.42}, "O2": {"Vzz_1e21_V_per_m2": 8.22, "asymmetry": 0.25, "isotope": "17O", "quadrupole_coupling_size_MHz": 5.09, "highest_NQR_line_MHz": 1.51}, "O3": {"Vzz_1e21_V_per_m2": 7.55, "asymmetry": 0.3, "isotope": "17O", "quadrupole_coupling_size_MHz": 4.67, "highest_NQR_line_MHz": 1.38}}}, "ground_state": {"method": "r²SCAN+U", "program": "dft", "energy_above_hull_meV_per_atom": 40, "magnetic_order": "antiferromagnetic"}, "notes_on_the_results": {"notes": ["By Löwdin's projections, Sb's p orbital along the axis of Vzz holds 0.61 electrons, and the two across it 0.61 each on average. These counts move charge from anions to cations, so they compare only between sites with like neighbours, and to about 0.03 electron. In our tests an imbalance of under 0.2 electron followed the gradient poorly.", "The gradients are those of the magnetic state, whose order, uneven filling of the orbitals or slight distortion can give a site a gradient or an asymmetry that the structure's symmetry forbids. Where it makes a site's atoms differ, the largest is given. Vzz runs from −4.15 to −3.95 at Mn and from +3.37 to +3.60 at Fe. An NQR line leaves out the hyperfine field of that order, which would split it.", "The remaining notes are on the crystal's structure and ground state.", "The crystal lies 40 meV per atom above another structure of this formula, one from the Materials Project in space group R3.", "In rougher runs, whose k-points may differ, another magnetic order has nearly the lowest one's energy, and a gap in r²SCAN+U that is about 0.3 eV narrower."]}, "run_times": {"this_property": ["r²SCAN+U single point with electric field gradients (40 atoms, 96 k-points, spin-polarised): 60 s on 16 vCPUs (AMD EPYC).", "r²SCAN+U single point (40 atoms, 96 k-points, spin-polarised): 96 s on 16 vCPUs (AMD EPYC).", "Together these used 42 vCPU-minutes."]}}